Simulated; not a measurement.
{"formula": "La4AsP2Te", "space_group": "P2/m", "property": "Bader charges", "method": {"name": "r²SCAN+rVV10, with Bader's analysis of the density", "program": "our DFT code", "known_error": "In our tests on over 100 crystals, our DFT code's and VASP's mean charges of an element differed by 0.01 e in the median, and by about 0.3 e at most, in perchlorates, where our DFT code's match a calculation with all the electrons."}, "notes": ["A Bader charge is not an oxidation state: in a salt it's usually smaller, and in an alloy it also counts how the atoms share the space.", "Our own script averages the atoms' charges, and gives any maximum of the density on a bond between two like atoms of a non-metal or metalloid to those atoms.", "Electrons between the atoms, as in an electride, count as an atom's unless the density has a maximum there.", "The values leave out spin–orbit coupling."], "values": {"mean_charges_e": {"La": 1.65, "As": -1.71, "P": -1.79, "Te": -1.31}, "mean_basin_volumes_Å3": {"La": 23.0, "As": 36.6, "P": 33.5, "Te": 40.1}}, "structure": {"cell": {"a": 7.561, "b": 4.348, "c": 7.599, "beta": 109.27}, "sites": [["La", "2m", 0.2334, 0, 0.7291], ["La", "2n", 0.245, 0.5, 0.2626], ["As", "1a", 0, 0, 0], ["P", "1f", 0, 0.5, 0.5], ["P", "1g", 0.5, 0, 0.5], ["Te", "1e", 0.5, 0.5, 0]], "relaxed_in": "r²SCAN+rVV10", "starting_structure": "a calculated one from the Alexandria database"}, "ground_state": {"method": "r²SCAN+rVV10", "program": "our DFT code", "energy_above_hull_meV_per_atom": 15, "magnetic_order": "none"}, "run_times": {"this_property": ["Our DFT code, r²SCAN+rVV10 single point with Bader charges (8 atoms, 384 k-points): 15 s on 16 vCPUs (AMD EPYC)."]}}